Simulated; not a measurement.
{"formula": "SrBPO5", "space_group": "P3_121", "property": "surface energy and band edges", "of": {"face": "(1 1 -2 0)", "terminations": ["2 O, with 4 O at 0.84 Å beneath it as cut", "2 B, with 4 O at 0.20 Å beneath it as cut"]}, "method": {"name": "r²SCAN on a slab", "program": "dft"}, "notes": ["The cut breaks 12.3 Sr–O (2.48 to 2.80 Å) and 2.5 B–O (1.52 Å) bonds per nm², for the two new faces together.", "The slab's two sides differ, so its energy and stress are their means, and any pair of numbers is in the order of the terminations.", "The slab is bare and stoichiometric. A learned potential (PET-OMat) chose its cut.", "The remaining notes are on the crystal's structure and ground state.", "The gap in r²SCAN is typically 20 to 30% too narrow, by our tests."], "caution": "Some of these results are doubtful; see the notes after them.", "values": {"mean_surface_energy_J_per_m2": null, "ionisation_energy_eV": null, "electron_affinity_eV": null}, "structure": {"cell": {"a": 6.864, "c": 6.823}, "sites": [["Sr", "3a", 0.3936, 0, "1/3"], ["B", "3a", 0.9013, 0, "1/3"], ["P", "3b", 0.4047, 0, "5/6"], ["O", "3b", 0.9557, 0, "5/6"], ["O", "6c", 0.1381, 0.5869, 0.3119], ["O", "6c", 0.1498, 0.3373, 0.0387]], "relaxed_in": "r²SCAN", "starting_structure": "a measured one from the Crystallography Open Database", "slab": {"atoms": 120, "thickness_A": 17.2, "surface_cell": {"a": 6.82, "b": 11.89, "gamma": 90.0}}}, "ground_state": {"method": "r²SCAN", "program": "dft", "energy_above_hull_meV_per_atom": 0, "magnetic_order": "none"}, "notes_on_the_results": {"notes": ["As cut, the slab has an electric field inside, from a polar cut or from charge that passes between its sides, and it wasn't relaxed. Another termination of this face needn't have one. Such a field tilts a slab's levels, and makes its energy depend on its thickness. So its figures are unreliable, and none is given as a value."], "on_the_method": {"known_error": "None applies, since it gives no value."}}, "run_times": {"this_property": ["The learned potential PET-OMat, first guess at the structure, which DFT may not use (24 atoms): 10 s on 4 vCPUs (AMD EPYC).", "The learned potential PET-OMat, screening and relaxations of candidate slabs, 4 runs (at most 128 atoms): from 2.1 min (1 face) to 8.9 min (12 faces) on 16 vCPUs, summing to 18 min.", "r²SCAN relaxation in a fixed cell, 4 runs (cell with vacuum): from 35 s (48 atoms, 9 k-points, 8 steps) to 3.4 min (192 atoms, 3 k-points, 9 steps) on 16 vCPUs (AMD EPYC), summing to 5.9 min.", "r²SCAN single point, 15 runs: from 15 s (48 atoms, 9 k-points, cell with vacuum) to 10 min (192 atoms, 24 k-points, cell with vacuum) on 16 vCPUs (AMD EPYC), summing to 41 min.", "r²SCAN single point, 5 runs: from 21 s (24 atoms, 42 k-points) to 35 s (48 atoms, 4 k-points, cell with vacuum) on 4 vCPUs (AMD EPYC), summing to 2.4 min.", "r²SCAN single point with band energies, 2 runs (cell with vacuum): 69 s (72 atoms, 9 k-points, bands at 16 k-points) and 7.1 min (192 atoms, 6 k-points, bands at 11 k-points) on 16 vCPUs (AMD EPYC).", "r²SCAN single point with band energies, 2 runs (24 atoms, bands at 1 k-point): 10 s (18 k-points) and 11 s (3×3×3 k-mesh) on 4 vCPUs (AMD EPYC).", "HSE06 single point with band energies (24 atoms, 18 k-points, bands at 1 k-point): 22 s on 16 vCPUs (AMD EPYC).", "HSE06 single point, 2 runs (cell with vacuum): 8.3 min (48 atoms, 4 k-points) and 53 min (120 atoms, 2 k-points) on 16 vCPUs (AMD EPYC).", "Together these used 36 vCPU-hours.", "These runs were for 5 cuts of its faces together."]}}